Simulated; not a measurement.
{"formula": "Zr2IrCu", "space_group": "Pmc2_1", "property": "Mössbauer parameters", "of": {"nucleus": "193Ir"}, "method": {"name": "r²SCAN", "program": "dft", "known_error": "These runs use's own PAW data, which differ from the ground state's."}, "notes": ["Spin–orbit coupling is left out, which can move the gradients at and beside Ir. In our tests it moved some heavy elements' by next to nothing, and Bi's in Bi₂Se₃ by over half."], "caution": "The crystal's structure or ground state is in some doubt; see the notes after the results.", "structure": {"cell": {"a": 4.282, "b": 5.38, "c": 6.299}, "sites": [["Zr", "2a", 0, 0.1246, 0], ["Zr", "2b", 0.5, 0.4018, 0.3525], ["Ir", "2a", 0, 0.3856, 0.6321], ["Cu", "2b", 0.5, 0.091, 0.7147]], "relaxed_in": "r²SCAN", "starting_structure": "a calculated one, made by putting other elements into a structure from the Materials Project or the Crystallography Open Database and relaxing it with the learned potential PET-OMat"}, "values": {"sites": {"Ir": {"isomer_shift_mm_per_s": 2.35, "quadrupole_splitting_mm_per_s": 3.86, "Vzz_1e21_V_per_m2": 24.9, "asymmetry": 0.17, "Vzz_axis": "at 42° to its shortest bond (to Zr)"}}}, "ground_state": {"method": "r²SCAN", "program": "dft", "energy_above_hull_meV_per_atom": 39, "magnetic_order": "none"}, "notes_on_the_results": {"notes": ["The parameters are for atoms at rest. Velocities are for the γ ray of 73 keV. The splitting has the sign of eQVzz, for the ground level's tabulated quadrupole moment Q of +751 mb (Stone, IAEA, INDC(NDS)-0833, 2021).", "By Löwdin's projections in the DFT code, Ir's d orbitals hold 8.03 electrons, and dxy + dx²−y² − (dxz + dyz)/2 − dz² is −0.04, with z along the axis of Vzz. These counts move charge from anions to cations, so they compare only between sites with like neighbours, and to about 0.03 electron. A positive imbalance makes Vzz more positive, but uneven p orbitals, which aren't counted, often outweigh it.", "The isomer shift is against Ir metal, from the density at the nucleus by a straight line that is fitted to the measured shifts of 7 sites. So few sites make the known error itself unsure, and five of them are complex ions, which we calculated in salts of our own choice.", "The remaining notes are on the crystal's structure and ground state.", "The crystal lies 39 meV per atom above another structure of this formula, one from Alexandria in space group P2_1/m."]}, "run_times": {"this_property": ["r²SCAN single point with electric field gradients (8 atoms, 2,772 k-points): 2.3 min on 4 vCPUs (Intel Xeon).", "r²SCAN single point with electric field gradients on a coarser k-mesh as a check (8 atoms, 1,200 k-points): 95 s on 4 vCPUs (Intel Xeon).", "r²SCAN single point (8 atoms, 588 k-points): 54 s on 4 vCPUs (AMD EPYC).", "Together these used 19 vCPU-minutes."]}}